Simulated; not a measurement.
{"formula": "RbZn4As2P", "space_group": "P4/mmm", "property": "effective masses", "method": {"name": "r²SCAN without spin–orbit coupling or phonons, as the bare bands' conductivity masses, averaged over each edge's carriers at 300 K", "program": "The DFT code and BoltzTraP2 26.3.1"}, "notes": ["A carrier's mass is the harmonic mean over directions.", "The distance to the next band is the least at one k-point, among the states within 0.1 eV of the edge.", "Spin–orbit coupling splits a degenerate valence top, and can make the holes' density-of-states mass lighter.", "Values are capped at 50 mₑ. A heavier mass is only rough, and the interpolation's noise can make it far too light."], "caution": "Some of these results are doubtful; see the notes after them.", "values": {"electron_mass_mₑ": 0.24, "electron_masses_by_direction_mₑ": {"in the ab plane": 0.16, "along c": "over 50"}, "electron_density_of_states_mass_mₑ": 0.66, "effective_density_of_conduction_states_at_300_K_per_cm3": 1.3e+19, "conduction_bottom_at": "Γ", "distance_to_the_next_conduction_band_eV": 1.19, "hole_mass_mₑ": 0.52, "hole_masses_by_direction_mₑ": {"in the ab plane": 0.35, "along c": 14}, "hole_density_of_states_mass_mₑ": 2.3, "effective_density_of_valence_states_at_300_K_per_cm3": 8.7e+19, "valence_top_at": "Γ", "distance_to_the_next_valence_band_eV": 0.0}, "structure": {"cell": {"a": 4.107, "c": 10.291}, "sites": [["Rb", "1a", 0, 0, 0], ["Zn", "4i", 0, 0.5, 0.3485], ["As", "2h", 0.5, 0.5, 0.2138], ["P", "1b", 0, 0, 0.5]], "relaxed_in": "r²SCAN", "starting_structure": "a calculated one, made by putting other elements into a structure from the Materials Project or the Crystallography Open Database and relaxing it with the learned potential PET-OMat"}, "ground_state": {"method": "r²SCAN", "program": "dft", "energy_above_hull_meV_per_atom": 0, "magnetic_order": "none"}, "notes_on_the_results": {"notes": ["Electrons, whose edge lies at Γ: 0.16 mₑ in the ab plane and 95 along c, with a harmonic mean of 0.24. Their density-of-states mass, with all bands and valleys, is 0.66 mₑ. At the edge's own wavevector, the next band lies 1.21 eV higher. Among the states within 0.1 eV of the edge, that vertical distance falls to about 1.19 eV.", "Two bands meet at the valence top, to within 5 meV.", "The gap of these bands, 0.16 eV, is well under HSE06's with spin–orbit coupling, 0.52, so a light band's mass is probably too light.", "The remaining notes are on the crystal's structure and ground state.", "In r²SCAN, a gap as narrow as this crystal's is often half the real one, or less."], "on_the_method": {"known_error": "These bands' gap is far from HSE06's, which our tests don't cover, and a light band's mass can then be off by a factor of two or more."}}, "run_times": {"this_property": ["r²SCAN single point with band energies, 2 runs (8 atoms, 128 k-points): 7 s (bands at 40 k-points) and 12 s (bands at 93 k-points) on 4 vCPUs (AMD EPYC).", "r²SCAN single point with band energies, 4 runs (8 atoms, 128 k-points): from 5 s (bands at 248 k-points) to 15 s (bands at 320 k-points) on 16 vCPUs, summing to 41 s.", "BoltzTraP2, band interpolation and Boltzmann transport (8 atoms, 4 bands, 604 irreducible k-points): 15 s on 4 vCPUs (Intel Xeon).", "Together these used 13 vCPU-minutes."]}}